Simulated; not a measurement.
{"reaction": "[Al(H₂O)₆]³⁺ + C₆H₈N₃O₂⁻ ⇌ [Al(C₆H₈N₃O₂)(H₂O)₃]²⁺ + 3 H₂O", "what": "Binding of C₆H₈N₃O₂⁻, to give Al(III) with 1 × L-histidinate, at a net charge of +2", "ligand": {"name": "L-histidinate", "as_a_neutral_molecule": "C₆H₉N₃O₂", "SMILES_without_its_movable_protons,_and_with_its_donors_numbered": "[NH2:1][C@@H](Cc1c[n-:5]c[n:4]1)C([O-:2])=[O:3]"}, "about": "An equilibrium in water at 25 °C and infinite dilution, of the sort that decides what wet etches, cleans and polishes dissolve and keep in solution. A complex here has one central atom, and is given in its lowest form found, with whatever number of bound waters that has. Ions and ligands are crossed to fill series, so many of these species would really precipitate, polymerise or react further, or form too slowly to be seen, and none of that is considered.", "series": ["Binding of C₆H₈N₃O₂⁻, to give M(III) with 1 × L-histidinate, at a net charge of +2", "Binding of L, with a charge of −1, to give Al(III) with 1 × L, at a net charge of +2", "Binding of C₆H₈N₃O₂⁻, to give Al(III) with n × L-histidinate, at a net charge of +3 − n"], "method": {"solvent": "There are two models of the water, both inside a continuum. The fuller one gives each solute 12 explicit outer waters, beyond any that are bound to its centre. The other has no outer waters. The continuum has no hydrogen bonds, and hydrates small or highly charged ions too weakly, so without outer waters a reaction that neutralises charge is often too favourable by many powers of ten.", "structures": "The learned potential OrbMol-v2, with a cheap continuum and corrections from DFT, searched the number of bound waters, the donors, the protons' places, the shape and the conformation. The lowest forms were then relaxed in B3LYP-D4 by PySCF, in C-PCM water with SMD's radii, with def2-SVP on H to F, def2-TZVP on heavier atoms (less the main groups' f functions), and diffuse functions on N, chalcogens and halogens. They were ranked by their free energy in ωB97M-V, the main method, less 8 kJ/mol for each bound water, which is our estimate of its gain from outer waters. The lowest was given outer waters, as were any close second and any likely form with one or two more bound waters, which may last only among outer ones. The lowest of those was then taken, by that method and the potential's vibrations, or by DFT's own where those were in doubt. It's used in every method. The model with no outer waters uses the form from which that cluster was begun, which needn't be its own lowest. Except under its clusters, a species is described below as it is with no outer waters.", "outer_waters": "The learned potential searched about 250 arrangements of the outer waters on that form, and B3LYP-D4 relaxed the whole of the likeliest cluster in which the solute keeps its protons and ligands. Its vibrations are from one-sided differences of DFT's forces, less the potential's estimate of their anharmonic error. A solute X has the chemical potential of X(H₂O)₁₂, less that of (H₂O)₁₂ at a twelfth of the liquid's concentration. One minimum so stands for the liquid's many arrangements. Bound waters may come off as it relaxes, which leaves more than 12 outer ones, and those further ones are subtracted at water's own chemical potential. The solute's conformation isn't searched again among the waters, so it may keep an inner hydrogen bond that they would really open. A free ligand, or an ion with only water's ligands, usually has the mean of two or three independent searches. Any CCSD(T) value with outer waters is ωB97M-V's, plus what CCSD(T) changes in the reaction without them, in which each proton is for this counted as H₃O⁺ less H₂O. There is none if a species has another form among the waters.", "free_energies": "All methods share the terms for nuclear motion: a rigid rotor with B3LYP-D4's unscaled harmonic vibrations, from differences of its forces, with Grimme's free-rotor entropy for modes under about 100 cm⁻¹. Small imaginary wavenumbers, which waters' nearly free turns often give, count as real. The terms include the spin's multiplicity and the symmetry number, which for a complex and its clusters is that of its donors on the nearest ideal polyhedron, halved if it's chiral and its ligand isn't. A linear complex has the whole molecule's, if that is larger. Other forms, conformers and orbital degeneracy aren't counted. Solutes are at 1 mol/L, and water is the pure liquid.", "energies": "Final energies are single points by PySCF, in the def2-TZVPD basis with density fitting, in SMD's continuum of water at 25 °C, with SMD18's radii for Br and I and at least 2 Å for each metal. Elements past Kr have def2's scalar-relativistic core potentials, and there is no other relativity, no spin–orbit coupling and no counterpoise correction. The second continuum is C-PCM, with 1.2 times the van der Waals radii (1.32 Å for H, and at least 2.4 Å for metals) and no surface tensions. The values in a vacuum are on the same structures. There most ions with two or more negative charges don't bind their last electrons, which only the basis holds in. CCSD(T) is a composite estimate of its basis limit in a vacuum, with ωB97M-V's solvation energy added: Hartree–Fock in quadruple zeta, MP2's correlation extrapolated from triple and quadruple zeta (both by PySCF), and Psi4's DLPNO-CCSD(T) less its local MP2 in triple zeta, with its normal cut-offs, but for a tight one on pairs and looser ones on triples. The bases are jun-cc-pV(n+d)Z for H, B to F and Al to Cl, cc-pwCVnZ for the d block, and aug-cc-pwCVnZ less its highest diffuse shell for the heavier p block, with core potentials from Cu on. The d block's outer cores and the heavier p block's d shells are correlated, and other cores are frozen. On 14 small reactions of ours, the local approximation was 0.014 eV (0.6% of their mean size) from canonical CCSD(T) on average, and at most 0.04 eV (3%), and bound every complex a little too weakly.", "water": "With outer waters, a water molecule's chemical potential is the step from (H₂O)₁₂ to (H₂O)₁₃, by the means of about 16 searches of each. Without them, it's that of one molecule in the continuum, at 55.34 mol/L.", "properties": "Charges, spins and Wiberg's bond orders are of ωB97M-V's orbitals in SMD, in intrinsic atomic orbitals that are built on the free atoms' Hartree–Fock orbitals. The frontier levels are that calculation's too, where the lowest empty one is often a diffuse state, and the dipole is about the centre of mass.", "tests": "Of 464 species that were searched again with twice the starts, 13 came out over 14 kJ/mol lower with outer waters, which is 2.5 powers of ten in a constant, and 13 as much higher. The largest fall was 25 kJ/mol. Of 925 searches of outer waters on ions that had several, 1 ended over 25 kJ/mol above their middle one, or the lower of two. Such a stray is left out, but wouldn't be noticed in a complex with a ligand, which nearly always has only one. In 189 reactions with no outer waters, ωB97M-V/def2-QZVPPD was 2.9 kJ/mol from the main method on average (4.2% of their free energies' mean size). In 189 reactions with no outer waters, ωB97M-V by Psi4 was 0.9 kJ/mol from the main method on average (1.3% of their free energies' mean size).", "runs": "The runs below include those on rival forms, whose warnings needn't apply to the forms that are used."}, "results": [{"model": "with 12 outer waters", "equation": "[Al(H₂O)₆]³⁺ + C₆H₈N₃O₂⁻ ⇌ [Al(C₆H₈N₃O₂)(H₂O)₃]²⁺ + 3 H₂O", "known_error": "Against 553 binding constants that were measured, or follow from measured constants, ωB97M-V's values with 12 outer waters were 2.5 powers of ten off on average (50% of their mean size), with a mean error of +1.8. The other methods' average misses were: PBE0-D3(BJ) 3.3, r²SCAN-D4 2.9, CCSD(T) 2.5 (on 131). Between like-charged cases that differ only in the ion or the ligand, the 2741 changes were off by 67% of their measured mean size, and 92% of the 1754 of a power of ten or more had the right sign. Within one oxidation state, the 2708 changes were off by 67% of their measured mean size, and 92% of the 1736 of a power of ten or more had the right sign. The check of ωB97M-V, whose marks were 2 powers of ten, 50% and 85%, was missed. For the 80 with a ligand that we class, like this one, as binding by three or more donors, the mean error was +6.2, with a standard deviation of 4.0. For the 51 with this case's charges, the mean error was +0.3, with a standard deviation of 2.1. For the 10 with this ion, the mean error was +3.8, with a standard deviation of 4.7. For the 4 with this ligand, the mean error was +4.6.", "scatter": "Independent searches of one solute's outer waters scatter by about 6 kJ/mol, which here is a standard deviation of about 1.3 in the value.", "log₁₀ K of binding": {"ωB97M-V": 8.8, "PBE0-D3(BJ)": 10.5, "r²SCAN-D4": 7.6, "CCSD(T)": 9.4}, "agreement": "The 4 methods agree in sign, and span 2.9, or 33% of ωB97M-V's value. They share the structures and the model of the water, whose errors aren't in that spread."}, {"model": "with no outer waters", "equation": "[Al(H₂O)₆]³⁺ + C₆H₈N₃O₂⁻ ⇌ [Al(C₆H₈N₃O₂)(H₂O)₃]²⁺ + 3 H₂O", "known_error": "Against 553 binding constants that were measured, or follow from measured constants, ωB97M-V's values with no outer waters were 9.3 powers of ten off on average (185% of their mean size), with a mean error of +9.3. The other methods' average misses were: PBE0-D3(BJ) 10.0, r²SCAN-D4 10.1, LC-ωPBE-D3(BJ) 10.4, CCSD(T) 9.1 (on 188). Between like-charged cases that differ only in the ion or the ligand, the 2741 changes were off by 121% of their measured mean size, and 93% of the 1754 of a power of ten or more had the right sign. Within one oxidation state, the 2708 changes were off by 120% of their measured mean size, and 93% of the 1736 of a power of ten or more had the right sign. The check of ωB97M-V, whose marks were 2 powers of ten, 50% and 85%, was missed. For the 80 with a ligand that we class, like this one, as binding by three or more donors, the mean error was +16.8, with a standard deviation of 9.9. For the 51 with this case's charges, the mean error was +10.5, with a standard deviation of 5.4. For the 10 with this ion, the mean error was +20.4, with a standard deviation of 11.9. For the 4 with this ligand, the mean error was +11.7.", "log₁₀ K of binding": {"ωB97M-V": 26.2, "PBE0-D3(BJ)": 27.5, "r²SCAN-D4": 25.2, "LC-ωPBE-D3(BJ)": 29.7, "CCSD(T)": 26.9}, "agreement": "The 5 methods agree in sign, and span 4.5, or 17% of ωB97M-V's value. They share the structures and the model of the water, whose errors aren't in that spread.", "in_another_continuum": {"ωB97M-V in C-PCM": 35.3}}], "free_energy's_parts_kJ_per_mol": {"ωB97M-V energy in a vacuum": -1338.3, "ωB97M-V SMD solvation": 1225.8, "B3LYP-D4 nuclear motion, with spin and symmetry": -37.0, "total with no outer waters": -149.6, "ωB97M-V change to the model with outer waters": 99.6, "total with 12 outer waters": -50.0}, "species": [{"species": "[Al(H₂O)₆]³⁺", "spin": "singlet", "coordination_number": 6, "shape": "octahedral", "bonds_to_the_centre": [{"donor": "H₂O", "B3LYP-D4_lengths_Å": [1.901, 1.901, 1.902, 1.902, 1.902, 1.903], "ωB97M-V_bond_orders": [0.38, 0.38, 0.38, 0.38, 0.37, 0.38]}], "ωB97M-V_charges_e": {"Al": 1.6, "H₂O, on average": 0.23}, "most_positive_proton": {"on": "O", "ωB97M-V_charge_e": 0.462, "B3LYP-D4_bond_length_Å": 0.973}, "ωB97M-V_levels_eV": {"highest filled": -13.354, "lowest empty": 0.156}, "ωB97M-V_dipole_D": 2.11, "ωB97M-V_SMD_solvation_energy_kJ_per_mol": -1971.8, "CCSD_T1_diagnostic": 0.008, "B3LYP-D4_zero_point_energy_kJ_per_mol": 400.5, "B3LYP-D4_symmetric_stretch_of_the_bonds_to_the_centre_cm⁻¹": 475, "symmetry_number": 24, "searched": {"relaxations by the learned potential": 264, "constitutions ranked by DFT": 7, "forms that DFT began to relax": 2}, "its_clusters_with_outer_waters": [{"hydrogen_bonds_given_to_the_outer_waters": 12, "hydrogen_bonds_taken_from_them": 1, "ωB97M-V_charge_on_them_e": 1.05, "B3LYP-D4_bonds_to_the_centre_Å": {"H₂O": [1.897, 1.899, 1.904, 1.906, 1.91, 1.936]}, "ωB97M-V_chemical_potential_less_that_with_no_outer_waters_kJ_per_mol": -100.9}, {"hydrogen_bonds_given_to_the_outer_waters": 12, "hydrogen_bonds_taken_from_them": 1, "ωB97M-V_charge_on_them_e": 1.06, "B3LYP-D4_bonds_to_the_centre_Å": {"H₂O": [1.897, 1.903, 1.908, 1.912, 1.913, 1.917]}, "ωB97M-V_chemical_potential_less_that_with_no_outer_waters_kJ_per_mol": -102.1}, {"hydrogen_bonds_given_to_the_outer_waters": 12, "hydrogen_bonds_taken_from_them": 1, "ωB97M-V_charge_on_them_e": 1.04, "B3LYP-D4_bonds_to_the_centre_Å": {"H₂O": [1.903, 1.906, 1.907, 1.907, 1.916, 1.925]}, "ωB97M-V_chemical_potential_less_that_with_no_outer_waters_kJ_per_mol": -100.4}]}, {"species": "C₆H₈N₃O₂⁻", "spin": "singlet", "the_ligands'_movable_protons_are_on": {"ring N (like atom 4)": 1}, "most_positive_proton": {"on": "N", "ωB97M-V_charge_e": 0.343, "B3LYP-D4_bond_length_Å": 1.027}, "ωB97M-V_most_negative_donor's_charge_e": -0.76, "ωB97M-V_levels_eV": {"highest filled": -8.426, "lowest empty": 1.103}, "ωB97M-V_dipole_D": 8.77, "ωB97M-V_SMD_solvation_energy_kJ_per_mol": -278.2, "CCSD_T1_diagnostic": 0.014, "B3LYP-D4_zero_point_energy_kJ_per_mol": 387.1, "symmetry_number": 1, "searched": {"relaxations by the learned potential": 440, "constitutions ranked by DFT": 8, "forms that DFT began to relax": 18}, "other_forms": [{"form": "C₆H₈N₃O₂⁻", "spin": "singlet", "the_ligands'_movable_protons_are_on": {"ring N (like atom 5)": 1}, "free_energy_above_it_with_no_outer_waters_kJ_per_mol": {"ωB97M-V": -2.7, "PBE0-D3(BJ)": -1.7, "r²SCAN-D4": -2.8, "LC-ωPBE-D3(BJ)": -2.7}}], "forms_compared_with_outer_waters": {"about": "Each is from its own search, and as DFT left it. Their free energies are by ωB97M-V and the learned potential's vibrations, and are unsure by about 10 kJ/mol. ", "forms": [{"form": "C₆H₈N₃O₂⁻", "spin": "singlet", "the_ligands'_movable_protons_are_on": {"ring N (like atom 4)": 1}, "free_energy_kJ_per_mol": 0}, {"form": "C₆H₈N₃O₂⁻", "spin": "singlet", "the_ligands'_movable_protons_are_on": {"ring N (like atom 5)": 1}, "free_energy_kJ_per_mol": 1}]}, "its_clusters_with_outer_waters": [{"hydrogen_bonds_given_to_the_outer_waters": 1, "hydrogen_bonds_taken_from_them": 7, "ωB97M-V_charge_on_them_e": -0.47, "ωB97M-V_chemical_potential_less_that_with_no_outer_waters_kJ_per_mol": -13.9}, {"hydrogen_bonds_given_to_the_outer_waters": 1, "hydrogen_bonds_taken_from_them": 8, "ωB97M-V_charge_on_them_e": -0.51, "ωB97M-V_chemical_potential_less_that_with_no_outer_waters_kJ_per_mol": -20.8}, {"hydrogen_bonds_given_to_the_outer_waters": 1, "hydrogen_bonds_taken_from_them": 7, "ωB97M-V_charge_on_them_e": -0.48, "ωB97M-V_chemical_potential_less_that_with_no_outer_waters_kJ_per_mol": -19.3}]}, {"species": "[Al(C₆H₈N₃O₂)(H₂O)₃]²⁺", "spin": "singlet", "coordination_number": 6, "shape": "octahedral", "opposite_each_other": ["H₂O and amine N of C₆H₈N₃O₂", "H₂O and carboxyl O of C₆H₈N₃O₂", "H₂O and ring N (like atom 4) of C₆H₈N₃O₂"], "bonds_to_the_centre": [{"donor": "carboxyl O of C₆H₈N₃O₂", "B3LYP-D4_lengths_Å": [1.864], "ωB97M-V_bond_orders": [0.43]}, {"donor": "ring N (like atom 4) of C₆H₈N₃O₂", "B3LYP-D4_lengths_Å": [1.979], "ωB97M-V_bond_orders": [0.42]}, {"donor": "amine N of C₆H₈N₃O₂", "B3LYP-D4_lengths_Å": [2.003], "ωB97M-V_bond_orders": [0.36]}, {"donor": "H₂O", "B3LYP-D4_lengths_Å": [1.92, 1.925, 1.955], "ωB97M-V_bond_orders": [0.37, 0.36, 0.35]}], "ωB97M-V_charges_e": {"Al": 1.47, "C₆H₈N₃O₂": -0.15, "H₂O, on average": 0.23}, "the_ligands'_movable_protons_are_on": {"ring N (like atom 5)": 1}, "most_positive_proton": {"on": "O", "ωB97M-V_charge_e": 0.459, "B3LYP-D4_bond_length_Å": 0.973}, "ωB97M-V_levels_eV": {"highest filled": -9.264, "lowest empty": 0.406}, "ωB97M-V_dipole_D": 20.88, "ωB97M-V_SMD_solvation_energy_kJ_per_mol": -931.9, "CCSD_T1_diagnostic": 0.0121, "B3LYP-D4_zero_point_energy_kJ_per_mol": 605.0, "symmetry_number": 1, "searched": {"relaxations by the learned potential": 264, "constitutions ranked by DFT": 32, "forms that DFT began to relax": 9}, "other_forms": [{"form": "[Al(C₆H₁₀N₃O₂)(OH)₂(H₂O)₂]²⁺", "spin": "singlet", "shape": "trigonal bipyramidal", "donors": {"carboxyl O of C₆H₁₀N₃O₂": 1, "H₂O": 2, "OH": 2}, "the_ligands'_movable_protons_are_on": {"amine N": 1, "ring N (like atom 5)": 1, "ring N (like atom 4)": 1}, "free_energy_above_it_with_no_outer_waters_kJ_per_mol": {"ωB97M-V": 7.6, "PBE0-D3(BJ)": 2.5, "r²SCAN-D4": -5.8, "LC-ωPBE-D3(BJ)": 13.1}}, {"form": "[Al(C₆H₉N₃O₂)(OH)(H₂O)₃]²⁺", "spin": "singlet", "shape": "octahedral", "donors": {"ring N (like atom 4) of C₆H₉N₃O₂": 1, "carboxyl O of C₆H₉N₃O₂": 1, "H₂O": 3, "OH": 1}, "the_ligands'_movable_protons_are_on": {"amine N": 1, "ring N (like atom 5)": 1}, "free_energy_above_it_with_no_outer_waters_kJ_per_mol": {"ωB97M-V": 11.5, "PBE0-D3(BJ)": 17.1, "r²SCAN-D4": 7.8, "LC-ωPBE-D3(BJ)": 20.5}}], "B3LYP-D4_harmonic_wavenumbers_cm⁻¹": "57i 54 63 82 123 144 162 188 198 208 238 246 256 280 298 310 325 344 351 361 371 416 443 468 486 511 541 608 620 652 678 687 700 707 724 744 755 808 837 868 899 928 948 1001 1045 1082 1090 1127 1162 1176 1221 1236 1293 1322 1335 1362 1373 1386 1424 1495 1546 1588 1592 1610 1625 1627 1707 3050 3118 3124 3289 3295 3465 3524 3592 3723 3727 3731 3792 3795 3800", "B3LYP-D4_atoms_Å": "Al 0.000 0.000 0.000; N -1.759 -0.472 -0.834; C -2.537 -1.110 0.260; C -2.179 -2.599 0.351; C -0.716 -2.876 0.554; C -0.114 -4.060 0.901; N 1.240 -3.812 0.918; C 1.451 -2.527 0.603; N 0.284 -1.923 0.372; C -2.181 -0.369 1.561; O -2.926 -0.401 2.536; O -1.035 0.243 1.532; H -1.711 -1.091 -1.650; H -2.242 0.373 -1.155; H -3.617 -1.016 0.086; H -2.519 -3.077 -0.583; H -2.759 -3.056 1.165; H -0.531 -5.036 1.130; H 2.431 -2.061 0.555; O 1.044 -0.131 -1.606; O -0.255 1.871 -0.504; O 1.597 0.459 0.972; H 1.970 -4.488 1.140; H 0.942 0.485 -2.352; H 1.277 -1.000 -1.977; H 0.500 2.410 -0.797; H -0.768 2.423 0.111; H 2.324 0.933 0.533; H 1.517 0.817 1.873", "forms_compared_with_outer_waters": {"about": "Each is from its own search, and as DFT left it. Their free energies are by ωB97M-V and the learned potential's vibrations, and are unsure by about 10 kJ/mol. ", "forms": [{"form": "[Al(C₆H₈N₃O₂)(H₂O)₃]²⁺", "spin": "singlet", "shape": "octahedral", "donors": {"amine N of C₆H₈N₃O₂": 1, "ring N (like atom 4) of C₆H₈N₃O₂": 1, "carboxyl O of C₆H₈N₃O₂": 1, "H₂O": 3}, "the_ligands'_movable_protons_are_on": {"ring N (like atom 5)": 1}, "free_energy_kJ_per_mol": 0}, {"form": "[Al(C₆H₁₀N₃O₂)(OH)₂(H₂O)₃]²⁺", "spin": "singlet", "shape": "octahedral", "donors": {"carboxyl O of C₆H₁₀N₃O₂": 1, "H₂O": 3, "OH": 2}, "the_ligands'_movable_protons_are_on": {"amine N": 1, "ring N (like atom 5)": 1, "ring N (like atom 4)": 1}, "free_energy_kJ_per_mol": 30}, {"form": "[Al(C₆H₁₀N₃O₂)(OH)₂(H₂O)₂]²⁺", "spin": "singlet", "shape": "trigonal bipyramidal", "donors": {"carboxyl O of C₆H₁₀N₃O₂": 1, "H₂O": 2, "OH": 2}, "the_ligands'_movable_protons_are_on": {"amine N": 1, "ring N (like atom 5)": 1, "ring N (like atom 4)": 1}, "free_energy_kJ_per_mol": 33}]}, "its_clusters_with_outer_waters": [{"hydrogen_bonds_given_to_the_outer_waters": 8, "hydrogen_bonds_taken_from_them": 2, "ωB97M-V_charge_on_them_e": 0.57, "B3LYP-D4_bonds_to_the_centre_Å": {"carboxyl O of C₆H₈N₃O₂": [1.874], "ring N (like atom 4) of C₆H₈N₃O₂": [1.996], "amine N of C₆H₈N₃O₂": [2.031], "H₂O": [1.891, 1.904, 1.952]}, "ωB97M-V_chemical_potential_less_that_with_no_outer_waters_kJ_per_mol": -46.7}], "the_first_cluster's_B3LYP-D4_atoms_Å": "Al 0.000 0.000 0.000; N -1.601 -0.270 -1.220; C -2.726 -0.650 -0.330; C -2.685 -2.162 -0.069; C -1.384 -2.662 0.495; C -1.118 -3.886 1.058; N 0.216 -3.880 1.395; C 0.731 -2.693 1.054; N -0.204 -1.922 0.497; C -2.547 0.144 0.973; O -3.499 0.413 1.716; O -1.332 0.474 1.230; H -1.466 -0.978 -1.946; H -1.834 0.602 -1.714; H -3.696 -0.391 -0.775; H -2.890 -2.663 -1.030; H -3.510 -2.434 0.606; H -1.762 -4.742 1.241; H 1.764 -2.412 1.226; O 1.273 -0.345 -1.354; O 0.105 1.887 -0.491; O 1.330 0.224 1.344; H 0.767 -4.642 1.839; H 1.857 0.416 -1.601; H 1.858 -1.170 -1.355; H 0.960 2.165 -0.906; H -0.092 2.540 0.262; H 2.147 0.770 1.155; H 1.005 0.517 2.240; O 2.024 3.356 2.802; H 2.360 3.991 3.452; H 1.600 2.631 3.320; O 2.936 -2.347 -1.381; H 3.426 -2.206 -0.535; H 2.516 -3.217 -1.291; O 4.243 -4.098 2.498; H 4.552 -3.867 3.387; H 4.205 -3.243 2.011; O -2.046 2.590 -2.218; H -1.752 2.793 -3.119; H -1.223 2.539 -1.692; O 2.571 2.000 -1.526; H 3.025 2.560 -2.173; H 3.069 2.049 -0.670; O 4.194 -1.740 1.002; H 3.672 -1.017 1.386; H 5.084 -1.368 0.888; O -2.009 2.274 3.363; H -2.537 2.721 4.041; H -2.615 1.645 2.911; O 0.537 1.226 3.712; H -0.399 1.541 3.691; H 0.631 0.703 4.523; O 2.019 -5.716 2.499; H 1.856 -5.982 3.416; H 2.820 -5.137 2.536; O 3.421 1.824 1.002; H 4.304 1.522 1.326; H 3.089 2.489 1.651; O 5.886 1.019 1.904; H 5.839 0.258 2.504; H 6.481 0.731 1.193; O -0.398 3.593 1.420; H -1.013 3.192 2.073; H 0.456 3.667 1.902"}], "run_times": ["a search by a learned potential (OrbMol-v2, with a cheap continuum), with single points by B3LYP-D4 in C-PCM water in PySCF, 2 runs (3 to 22 atoms): 18 to 154 s each on 8 vCPUs (AMD EPYC).", "relaxation of the likeliest forms by B3LYP-D4 in C-PCM water, in PySCF, 3 runs (19 atoms): 181 to 597 s each on 8 vCPUs (AMD EPYC).", "a search by a learned potential (OrbMol-v2, with a cheap continuum), with single points and forces by B3LYP-D4 in C-PCM water in PySCF (22 atoms): 209 s on 8 vCPUs (AMD EPYC).", "relaxation of the likeliest forms by B3LYP-D4 in C-PCM water, in PySCF (3 atoms): 17 s on 4 vCPUs (AMD EPYC).", "vibrations by B3LYP-D4 in C-PCM water, in PySCF (3 atoms): 5 s on 4 vCPUs (AMD EPYC).", "def2-TZVPD single points in PySCF, in four functionals in SMD water, and in ωB97M-V also in C-PCM and a vacuum, 7 runs (3 to 19 atoms): 11 to 526 s each on 4 vCPUs (AMD EPYC, Intel Xeon).", "vibrations by B3LYP-D4 in C-PCM water, in PySCF, 6 runs (19 to 32 atoms): 224 to 1,682 s each on 16 vCPUs (AMD EPYC).", "a search of outer waters by a learned potential (OrbMol-v2, with a cheap continuum), 12 runs (55 to 71 atoms): 811 to 2,386 s each on 32 vCPUs (AMD EPYC, Intel Xeon).", "relaxation with outer waters by B3LYP-D4 in C-PCM water, in PySCF, 9 runs (55 atoms): 852 to 1,426 s each on 16 vCPUs (AMD EPYC, Intel Xeon).", "vibrations with outer waters by B3LYP-D4 in C-PCM water, in PySCF, 16 runs (55 to 65 atoms): 1,519 to 3,489 s each on 32 vCPUs (AMD EPYC, Intel Xeon).", "def2-TZVPD single points in PySCF, in three functionals in SMD water, 3 runs (55 atoms): 827 to 2,255 s each on 16 vCPUs (AMD EPYC).", "a search by a learned potential (OrbMol-v2, with a cheap continuum), with single points by B3LYP-D4 in C-PCM water in PySCF (19 atoms): 250 s on 16 vCPUs (AMD EPYC).", "a search by a learned potential (OrbMol-v2, with a cheap continuum), with single points and forces by B3LYP-D4 in C-PCM water in PySCF, 2 runs (19 to 35 atoms): 260 to 921 s each on 16 vCPUs (AMD EPYC, Intel Xeon).", "def2-TZVPD single points in PySCF, in three functionals in SMD water, 8 runs (55 to 68 atoms): 621 to 1,853 s each on 32 vCPUs (AMD EPYC, Intel Xeon).", "relaxation of the likeliest forms by B3LYP-D4 in C-PCM water, in PySCF (35 atoms): 926 s on 16 vCPUs (AMD EPYC).", "def2-TZVPD single points in PySCF, in four functionals in SMD water, and in ωB97M-V also in C-PCM and a vacuum, 4 runs (29 to 32 atoms): 723 to 1,078 s each on 8 vCPUs (AMD EPYC).", "a search for forms with more bound waters by a learned potential (OrbMol-v2, with a cheap continuum), with single points by B3LYP-D4 in C-PCM water in PySCF (35 atoms): 211 s on 8 vCPUs (AMD EPYC).", "relaxation with outer waters by B3LYP-D4 in C-PCM water, in PySCF, 3 runs (65 to 71 atoms): 1,513 to 2,105 s each on 32 vCPUs (AMD EPYC, Intel Xeon).", "def2-TZVPD single points in PySCF, in three functionals in SMD water (71 atoms): 1,182 s on 60 vCPUs (AMD EPYC)."]}